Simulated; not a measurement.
{"formula": "Ba2SnSbTe5", "space_group": "Cmc2_1", "property": "relaxed structure and formation energy", "method": {"name": "r²SCAN+rVV10", "program": "dft"}, "notes": ["A learned potential took the relaxation's first steps, and DFT finished it. No distortion of lower symmetry was looked for, except any that an order of spins or orbitals brings, so the crystal may be unstable against one.", "The values with spin–orbit coupling rest on a further run, with no atom moved. All the others leave it out.", "The hull is built from a list of measured and predicted phases of these elements, in the same method. Most of those were relaxed by a learned potential and then loosely by DFT, which in a few left the potential's cell as it was.", "The states at the Fermi level are averaged over about 0.1 eV.", "A label such as Ba1 counts that element's sites, in the structure's order.", "Our list of phases has no other structure of this formula, so none was compared."], "structure": {"cell": {"a": 4.902, "b": 20.15, "c": 13.396}, "sites": [["Ba", "4a", 0, 0.1141, 0], ["Ba", "4a", 0, 0.1253, 0.3793], ["Sn", "4a", 0, 0.4361, 0.2382], ["Sb", "4a", 0, 0.2166, 0.6631], ["Te", "4a", 0, 0.0446, 0.6367], ["Te", "4a", 0, 0.2848, 0.0241], ["Te", "4a", 0, 0.3069, 0.3256], ["Te", "4a", 0, 0.357, 0.6877], ["Te", "4a", 0, 0.4977, 0.921]], "relaxed_in": "r²SCAN+rVV10", "before_relaxation": {"source": "a calculated one from the Alexandria database", "space_group": "Cmc2_1", "cell": {"a": 4.823, "b": 20.602, "c": 13.833}, "sites": [["Ba", "4a", 0, 0.1126, 0], ["Ba", "4a", 0, 0.1281, 0.3755], ["Sn", "4a", 0, 0.4375, 0.2345], ["Sb", "4a", 0, 0.2157, 0.661], ["Te", "4a", 0, 0.0495, 0.6182], ["Te", "4a", 0, 0.2813, 0.0202], ["Te", "4a", 0, 0.3078, 0.3198], ["Te", "4a", 0, 0.3555, 0.6858], ["Te", "4a", 0, 0.4965, 0.9168]]}}, "values": {"formation_energy_eV_per_atom": -1.02, "energy_above_hull_meV_per_atom": 33, "cohesive_energy_eV_per_atom": 3.6, "band_gap_eV": 0.0, "states_at_fermi_level_per_eV_per_atom": 0.24, "unenhanced_sommerfeld_coefficient_mJ_per_K2_per_mol_of_atoms": 0.57, "density_g_per_cm3": 5.79, "volume_Å3_per_atom": 36.76, "magnetic_order": "none", "formation_energy_with_spin_orbit_eV_per_atom": -1.015, "band_gap_with_spin_orbit_eV": 0.0, "states_at_fermi_level_with_spin_orbit_per_eV_per_atom": 0.25, "dimensions_of_bonding": 3, "is_polar": true, "nearest_neighbours_Å": {"Sn–Te": 2.79, "Sb–Te": 2.85, "Ba–Te": 3.46}, "neighbours": {"Ba1 and Ba2": "8 Te at 3.46 to 3.81 Å", "Sn": "4 Te (1 at 2.79, 2 at 2.83 and 1 at 2.86 Å) [SnTe₄ tetrahedron, angles 94 to 120°]", "Sb": "6 Te at 2.85 to 3.48 Å [SbTe₆ octahedron, uneven bonds, angles 79 to 106°]", "Te1": "2 Sn at 2.83 Å (120° apart), 1 Sb at 3.48 Å and 2 Ba at 3.68 and 3.81 Å", "Te2": "2 Sb at 3.08 Å (106° apart) and 3 Ba (1 at 3.46 and 2 at 3.61 Å)", "Te3": "1 Sn at 2.86 Å, 2 Sb at 3.31 Å and 3 Ba (1 at 3.73 and 2 at 3.74 Å)", "Te4": "1 Sb at 2.85 Å and 4 Ba (2 at 3.56 and 2 at 3.57 Å)", "Te5": "1 Sn at 2.79 Å and 4 Ba (2 at 3.53 and 2 at 3.55 Å)"}, "lowest_mixture_of_other_formulas": [{"formula": "BaSbTe3", "space_group": "P2_12_12_1", "share_of_atoms": 0.556, "formation_energy_eV_per_atom": -0.937, "structure_is_from": "the Materials Project"}, {"formula": "BaTe", "space_group": "Fm-3m", "share_of_atoms": 0.222, "formation_energy_eV_per_atom": -2.114, "structure_is_from": "the Materials Project"}, {"formula": "SnTe", "space_group": "Fm-3m", "share_of_atoms": 0.222, "formation_energy_eV_per_atom": -0.283, "structure_is_from": "the Materials Project"}], "energy_above_that_mixture_meV_per_atom": 33}, "notes_on_the_results": {"notes": ["Through its 8 Te, Ba1 shares faces with 3 Ba, edges with 3 Ba, 2 Sn and 3 Sb, and corners with 4 Ba, 2 Sn and 3 Sb. Through its 8 Te, Ba2 shares faces with 3 Ba and 1 Sb, edges with 3 Ba and 2 Sb, and corners with 4 Ba, 5 Sn and 2 Sb. Through its 4 Te, Sn shares edges with 2 Ba and 2 Sb, and corners with 7 Ba and 2 Sn (Sn–Te–Sn 120°). Through its 6 Te, Sb shares a face with 1 Ba, edges with 5 Ba, 2 Sn and 2 Sb, and corners with 5 Ba.", "The formation energy is relative to bcc Ba, grey Sn, rhombohedral Sb and trigonal Te.", "No moments survive from a start with parallel spins.", "Its electrons could fill whole bands, but these overlap the next by at least 1.42 eV."], "on_the_method": {"known_error": "On compounds with a large volume per atom in our tests, it missed measured formation enthalpies by 0.06 eV per atom and volumes by 1.7% on average. Its competing phases and elements may have used any of our builds. Put on one zero, their energies agreed within 0.13 meV per atom in nine of ten, but about one magnetic run in fifty ended in another state."}}, "run_times": {"relaxation_and_ground_state": ["The learned potential PET-MAD, first guess at the structure, which DFT may not use (18 atoms): 12 s on 4 vCPUs (Intel Xeon).", "r²SCAN+rVV10 single point (18 atoms, 20 k-points, spin-polarised): 42 s on 4 vCPUs (AMD EPYC).", "r²SCAN+rVV10 single point, 2 runs (18 atoms, 81 k-points, light settings): 11 s and 18 s (spin-polarised) on 16 vCPUs (AMD EPYC).", "r²SCAN+rVV10 relaxation, 2 runs (18 atoms): 50 s (81 k-points, 8 steps) and 2.6 min (144 k-points, 7 steps) on 16 vCPUs.", "r²SCAN+rVV10 single point with band energies (18 atoms, 80 k-points, bands at 99 k-points): 46 s on 16 vCPUs (AMD EPYC).", "r²SCAN+rVV10 single point with density of states (18 atoms, 48 k-points, 384-point k-mesh for the density of states): 34 s on 16 vCPUs (AMD EPYC).", "r²SCAN+rVV10+SOC single point with density of states (18 atoms, 48 k-points, 384-point k-mesh for the density of states): 1.7 min on 16 vCPUs (AMD EPYC).", "Together these used 1.9 vCPU-hours."]}}